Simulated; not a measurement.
{"series": "A free film of a compound in the phase polar orthorhombic (Pca2₁) with (001) faces, 6 layers of cations thick, in a 1×2 cell, at its crystal's own lattice, with 2 × (OH⁻ added on the polarisation's positive face and H⁺ added on its negative one) in the cell, doped with 1 × (2 Lu for the host's cation and 1 O vacancy) in the cell", "what_changes": "the compound", "about": "These values are gathered from the members' own records, and the series may have further members that aren't given here. A pair of members is compared in the methods that have both. The methods disagree on it if two put it in opposite orders, each by more than any stated margin, and it's otherwise too close to tell if one is within that margin. Signs are counted likewise. A percentage is null where the mean size is within the margin. Agreement between methods doesn't show that they're right.", "quantities": [{"quantity": "the segregation energy from the middle to the top layer, in eV for each atom of the first-named dopant", "methods_and_checks": ["Single points, in VASP unless another code is named, on r²SCAN+rVV10 structures that the learned potential PET-MAD searched, at 0 K with static nuclei. One-shot HSE06 is HSE06's energy and levels on r²SCAN+rVV10's orbitals, without self-consistency. Each member is in the lowest form that was found to keep its phase and its dopants' depth, and their sites in those needn't be alike. r²SCAN+rVV10's segregation energies, against 4 estimated from annealed surfaces (Y in ZrO2 and Al2O3, Ca in MgO and Mg in Al2O3): 143% off on average (our mark is 50%), and 3 are too large in size; 4 of 4 have the right sign. This missed our marks. Their trends across dopants, and the solution energies, are unchecked. A search with twice the effort, from another seed, found a lower form, by over 0.05 eV a cell, in 3 of 35 of the dopants' depths that keep their phase. The largest gain was 1.05 eV a cell, or 70% of their mean solution energy."], "members": [{"member": "HfO2", "note": "Its record lists doubts. With the dopants in the middle, the bonds of a face's layer change by 0.49 Å, though the film passes our mark, so the values that count from it include that rearrangement. Its top is the polarisation's negative face.", "r²SCAN+rVV10": -0.206, "r²SCAN": -0.138, "PBEsol": -0.127, "LDA": -0.209, "one-shot HSE06": -0.112}, {"member": "ZrO2", "note": "Its record lists doubts. With the dopants in the middle, the bonds of a face's layer change by 0.49 Å, though the film passes our mark, so the values that count from it include that rearrangement. Its top is the polarisation's negative face.", "r²SCAN+rVV10": -0.133, "r²SCAN": -0.107, "PBEsol": -0.101, "LDA": -0.149, "one-shot HSE06": -0.141}, {"member": "Hf0.5Zr0.5O2", "note": "Its record lists doubts. With the dopants in the middle, the bonds of a face's layer change by 0.48 Å, though the film passes our mark, so the values that count from it include that rearrangement. Its top is the polarisation's negative face.", "r²SCAN+rVV10": -0.258, "r²SCAN": -0.168, "PBEsol": -0.19, "LDA": -0.334, "one-shot HSE06": -0.148}], "agreement": {"margin": 0.03, "all methods": {"on_each_member's_sign": {"agree": 3, "disagree": 0}, "on_each_pair's_order": {"agree": 0, "disagree": 0, "too_close_to_tell": 3}}, "r²SCAN against r²SCAN+rVV10": {"on_each_member's_sign": {"agree": 3, "disagree": 0}, "on_each_pair's_order": {"agree": 2, "disagree": 0, "too_close_to_tell": 1}, "mean_difference": 0.0613, "mean_absolute_difference_as_percent_of_the_mean_size": 30.8, "mean_absolute_difference_in_changes_between_members_as_percent_of_their_mean_size": 51.2}, "PBEsol against r²SCAN+rVV10": {"on_each_member's_sign": {"agree": 3, "disagree": 0}, "on_each_pair's_order": {"agree": 2, "disagree": 0, "too_close_to_tell": 1}, "mean_difference": 0.0597, "mean_absolute_difference_as_percent_of_the_mean_size": 30.0, "mean_absolute_difference_in_changes_between_members_as_percent_of_their_mean_size": 37.6}, "LDA against r²SCAN+rVV10": {"on_each_member's_sign": {"agree": 3, "disagree": 0}, "on_each_pair's_order": {"agree": 3, "disagree": 0}, "mean_difference": -0.0317, "mean_absolute_difference_as_percent_of_the_mean_size": 15.9, "mean_absolute_difference_in_changes_between_members_as_percent_of_their_mean_size": 58.4}, "one-shot HSE06 against r²SCAN+rVV10": {"on_each_member's_sign": {"agree": 3, "disagree": 0}, "on_each_pair's_order": {"agree": 1, "disagree": 0, "too_close_to_tell": 2}, "mean_difference": 0.0653, "mean_absolute_difference_as_percent_of_the_mean_size": 35.5, "mean_absolute_difference_in_changes_between_members_as_percent_of_their_mean_size": 94.4}}}, {"quantity": "the segregation energy from the middle to the bottom layer, in eV for each atom of the first-named dopant", "methods_and_checks": ["Single points, in VASP unless another code is named, on r²SCAN+rVV10 structures that the learned potential PET-MAD searched, at 0 K with static nuclei. One-shot HSE06 is HSE06's energy and levels on r²SCAN+rVV10's orbitals, without self-consistency. Each member is in the lowest form that was found to keep its phase and its dopants' depth, and their sites in those needn't be alike. r²SCAN+rVV10's segregation energies, against 4 estimated from annealed surfaces (Y in ZrO2 and Al2O3, Ca in MgO and Mg in Al2O3): 143% off on average (our mark is 50%), and 3 are too large in size; 4 of 4 have the right sign. This missed our marks. Their trends across dopants, and the solution energies, are unchecked. A search with twice the effort, from another seed, found a lower form, by over 0.05 eV a cell, in 3 of 35 of the dopants' depths that keep their phase. The largest gain was 1.05 eV a cell, or 70% of their mean solution energy."], "members": [{"member": "HfO2", "note": "Its record lists doubts. With the dopants in the middle, the bonds of a face's layer change by 0.49 Å, though the film passes our mark, so the values that count from it include that rearrangement. Its top is the polarisation's negative face.", "r²SCAN+rVV10": 0.023, "r²SCAN": 0.079, "PBEsol": 0.104, "LDA": 0.07, "one-shot HSE06": 0.112}, {"member": "ZrO2", "note": "Its record lists doubts. With the dopants in the middle, the bonds of a face's layer change by 0.49 Å, though the film passes our mark, so the values that count from it include that rearrangement. Its top is the polarisation's negative face.", "r²SCAN+rVV10": 0.017, "r²SCAN": 0.037, "PBEsol": 0.055, "LDA": 0.045, "one-shot HSE06": 0.043}, {"member": "Hf0.5Zr0.5O2", "note": "Its record lists doubts. With the dopants in the middle, the bonds of a face's layer change by 0.48 Å, though the film passes our mark, so the values that count from it include that rearrangement. Its top is the polarisation's negative face.", "r²SCAN+rVV10": -0.052, "r²SCAN": -0.021, "PBEsol": -0.007, "LDA": -0.021, "one-shot HSE06": -0.005}], "agreement": {"margin": 0.03, "all methods": {"on_each_member's_sign": {"agree": 0, "disagree": 0, "too_close_to_tell": 3}, "on_each_pair's_order": {"agree": 2, "disagree": 0, "too_close_to_tell": 1}}, "r²SCAN against r²SCAN+rVV10": {"on_each_member's_sign": {"agree": 0, "disagree": 0, "too_close_to_tell": 3}, "on_each_pair's_order": {"agree": 2, "disagree": 0, "too_close_to_tell": 1}, "mean_difference": 0.0357, "mean_absolute_difference_as_percent_of_the_mean_size": 116.3, "mean_absolute_difference_in_changes_between_members_as_percent_of_their_mean_size": 48.0}, "PBEsol against r²SCAN+rVV10": {"on_each_member's_sign": {"agree": 0, "disagree": 0, "too_close_to_tell": 3}, "on_each_pair's_order": {"agree": 2, "disagree": 0, "too_close_to_tell": 1}, "mean_difference": 0.0547, "mean_absolute_difference_as_percent_of_the_mean_size": 178.3, "mean_absolute_difference_in_changes_between_members_as_percent_of_their_mean_size": 57.3}, "LDA against r²SCAN+rVV10": {"on_each_member's_sign": {"agree": 0, "disagree": 0, "too_close_to_tell": 3}, "on_each_pair's_order": {"agree": 2, "disagree": 0, "too_close_to_tell": 1}, "mean_difference": 0.0353, "mean_absolute_difference_as_percent_of_the_mean_size": 115.2, "mean_absolute_difference_in_changes_between_members_as_percent_of_their_mean_size": 25.3}, "one-shot HSE06 against r²SCAN+rVV10": {"on_each_member's_sign": {"agree": 0, "disagree": 0, "too_close_to_tell": 3}, "on_each_pair's_order": {"agree": 2, "disagree": 0, "too_close_to_tell": 1}, "mean_difference": 0.054, "mean_absolute_difference_as_percent_of_the_mean_size": 176.1, "mean_absolute_difference_in_changes_between_members_as_percent_of_their_mean_size": 84.0}}}, {"quantity": "the solution energy in the middle, against the dopants' and the host's own compounds, in eV for each atom of the first-named dopant", "methods_and_checks": ["Single points, in VASP unless another code is named, on r²SCAN+rVV10 structures that the learned potential PET-MAD searched, at 0 K with static nuclei. One-shot HSE06 is HSE06's energy and levels on r²SCAN+rVV10's orbitals, without self-consistency. Each member is in the lowest form that was found to keep its phase and its dopants' depth, and their sites in those needn't be alike. r²SCAN+rVV10's segregation energies, against 4 estimated from annealed surfaces (Y in ZrO2 and Al2O3, Ca in MgO and Mg in Al2O3): 143% off on average (our mark is 50%), and 3 are too large in size; 4 of 4 have the right sign. This missed our marks. Their trends across dopants, and the solution energies, are unchecked. A search with twice the effort, from another seed, found a lower form, by over 0.05 eV a cell, in 3 of 35 of the dopants' depths that keep their phase. The largest gain was 1.05 eV a cell, or 70% of their mean solution energy."], "members": [{"member": "HfO2", "note": "Its record lists doubts. With the dopants in the middle, the bonds of a face's layer change by 0.49 Å, though the film passes our mark, so the values that count from it include that rearrangement. Its top is the polarisation's negative face.", "r²SCAN+rVV10": -0.092, "r²SCAN": -0.136, "PBEsol": -0.155, "LDA": -0.131, "one-shot HSE06": -0.172}, {"member": "ZrO2", "note": "Its record lists doubts. With the dopants in the middle, the bonds of a face's layer change by 0.49 Å, though the film passes our mark, so the values that count from it include that rearrangement. Its top is the polarisation's negative face.", "r²SCAN+rVV10": -0.016, "r²SCAN": -0.056, "PBEsol": -0.093, "LDA": -0.06, "one-shot HSE06": -0.109}, {"member": "Hf0.5Zr0.5O2", "note": "Its record lists doubts. With the dopants in the middle, the bonds of a face's layer change by 0.48 Å, though the film passes our mark, so the values that count from it include that rearrangement. Its top is the polarisation's negative face.", "r²SCAN+rVV10": -0.021, "r²SCAN": -0.06, "PBEsol": -0.087, "LDA": -0.056, "one-shot HSE06": -0.102}], "agreement": {"margin": 0.03, "all methods": {"on_each_member's_sign": {"agree": 1, "disagree": 0, "too_close_to_tell": 2}, "on_each_pair's_order": {"agree": 2, "disagree": 0, "too_close_to_tell": 1}}, "r²SCAN against r²SCAN+rVV10": {"on_each_member's_sign": {"agree": 1, "disagree": 0, "too_close_to_tell": 2}, "on_each_pair's_order": {"agree": 2, "disagree": 0, "too_close_to_tell": 1}, "mean_difference": -0.041, "mean_absolute_difference_as_percent_of_the_mean_size": 95.3, "mean_absolute_difference_in_changes_between_members_as_percent_of_their_mean_size": 6.6}, "PBEsol against r²SCAN+rVV10": {"on_each_member's_sign": {"agree": 1, "disagree": 0, "too_close_to_tell": 2}, "on_each_pair's_order": {"agree": 2, "disagree": 0, "too_close_to_tell": 1}, "mean_difference": -0.0687, "mean_absolute_difference_as_percent_of_the_mean_size": 159.7, "mean_absolute_difference_in_changes_between_members_as_percent_of_their_mean_size": 18.4}, "LDA against r²SCAN+rVV10": {"on_each_member's_sign": {"agree": 1, "disagree": 0, "too_close_to_tell": 2}, "on_each_pair's_order": {"agree": 2, "disagree": 0, "too_close_to_tell": 1}, "mean_difference": -0.0393, "mean_absolute_difference_as_percent_of_the_mean_size": 91.5, "mean_absolute_difference_in_changes_between_members_as_percent_of_their_mean_size": 11.8}, "one-shot HSE06 against r²SCAN+rVV10": {"on_each_member's_sign": {"agree": 1, "disagree": 0, "too_close_to_tell": 2}, "on_each_pair's_order": {"agree": 2, "disagree": 0, "too_close_to_tell": 1}, "mean_difference": -0.0847, "mean_absolute_difference_as_percent_of_the_mean_size": 196.9, "mean_absolute_difference_in_changes_between_members_as_percent_of_their_mean_size": 17.1}}}, {"quantity": "the solution energy in the top layer, against the dopants' and the host's own compounds, in eV for each atom of the first-named dopant", "methods_and_checks": ["Single points, in VASP unless another code is named, on r²SCAN+rVV10 structures that the learned potential PET-MAD searched, at 0 K with static nuclei. One-shot HSE06 is HSE06's energy and levels on r²SCAN+rVV10's orbitals, without self-consistency. Each member is in the lowest form that was found to keep its phase and its dopants' depth, and their sites in those needn't be alike. r²SCAN+rVV10's segregation energies, against 4 estimated from annealed surfaces (Y in ZrO2 and Al2O3, Ca in MgO and Mg in Al2O3): 143% off on average (our mark is 50%), and 3 are too large in size; 4 of 4 have the right sign. This missed our marks. Their trends across dopants, and the solution energies, are unchecked. A search with twice the effort, from another seed, found a lower form, by over 0.05 eV a cell, in 3 of 35 of the dopants' depths that keep their phase. The largest gain was 1.05 eV a cell, or 70% of their mean solution energy."], "members": [{"member": "HfO2", "note": "Its record lists doubts. With the dopants in the middle, the bonds of a face's layer change by 0.49 Å, though the film passes our mark, so the values that count from it include that rearrangement. Its top is the polarisation's negative face.", "r²SCAN+rVV10": -0.298, "r²SCAN": -0.273, "PBEsol": -0.281, "LDA": -0.34, "one-shot HSE06": -0.284}, {"member": "ZrO2", "note": "Its record lists doubts. With the dopants in the middle, the bonds of a face's layer change by 0.49 Å, though the film passes our mark, so the values that count from it include that rearrangement. Its top is the polarisation's negative face.", "r²SCAN+rVV10": -0.149, "r²SCAN": -0.162, "PBEsol": -0.194, "LDA": -0.209, "one-shot HSE06": -0.25}, {"member": "Hf0.5Zr0.5O2", "note": "Its record lists doubts. With the dopants in the middle, the bonds of a face's layer change by 0.48 Å, though the film passes our mark, so the values that count from it include that rearrangement. Its top is the polarisation's negative face.", "r²SCAN+rVV10": -0.279, "r²SCAN": -0.228, "PBEsol": -0.277, "LDA": -0.391, "one-shot HSE06": -0.25}], "agreement": {"margin": 0.03, "all methods": {"on_each_member's_sign": {"agree": 3, "disagree": 0}, "on_each_pair's_order": {"agree": 1, "disagree": 1, "too_close_to_tell": 1}}, "r²SCAN against r²SCAN+rVV10": {"on_each_member's_sign": {"agree": 3, "disagree": 0}, "on_each_pair's_order": {"agree": 2, "disagree": 0, "too_close_to_tell": 1}, "mean_difference": 0.021, "mean_absolute_difference_as_percent_of_the_mean_size": 12.3, "mean_absolute_difference_in_changes_between_members_as_percent_of_their_mean_size": 43.0}, "PBEsol against r²SCAN+rVV10": {"on_each_member's_sign": {"agree": 3, "disagree": 0}, "on_each_pair's_order": {"agree": 2, "disagree": 0, "too_close_to_tell": 1}, "mean_difference": -0.00867, "mean_absolute_difference_as_percent_of_the_mean_size": 8.8, "mean_absolute_difference_in_changes_between_members_as_percent_of_their_mean_size": 41.6}, "LDA against r²SCAN+rVV10": {"on_each_member's_sign": {"agree": 3, "disagree": 0}, "on_each_pair's_order": {"agree": 2, "disagree": 0, "too_close_to_tell": 1}, "mean_difference": -0.0713, "mean_absolute_difference_as_percent_of_the_mean_size": 29.5, "mean_absolute_difference_in_changes_between_members_as_percent_of_their_mean_size": 47.0}, "one-shot HSE06 against r²SCAN+rVV10": {"on_each_member's_sign": {"agree": 3, "disagree": 0}, "on_each_pair's_order": {"agree": 1, "disagree": 0, "too_close_to_tell": 2}, "mean_difference": -0.0193, "mean_absolute_difference_as_percent_of_the_mean_size": 19.8, "mean_absolute_difference_in_changes_between_members_as_percent_of_their_mean_size": 87.2}}}, {"quantity": "the change in the top's vacuum level over the bottom's, with the dopants in the top layer, in eV", "methods_and_checks": ["Single points, in VASP unless another code is named, on r²SCAN+rVV10 structures that the learned potential PET-MAD searched, at 0 K with static nuclei. One-shot HSE06 is HSE06's energy and levels on r²SCAN+rVV10's orbitals, without self-consistency. Each member is in the lowest form that was found to keep its phase and its dopants' depth, and their sites in those needn't be alike. It hasn't been checked against measurements. A search with twice the effort, from another seed, found a lower form, by over 0.05 eV a cell, in 3 of 35 of the dopants' depths that keep their phase. The largest gain was 1.05 eV a cell, or 70% of their mean solution energy. With hydrogen on the faces, the levels depend on which of several nearly tied arrangements is lowest. In 33 of our first 94 watered films with several forms, those within 0.1 eV of each other differed by over 0.5 eV in the vacuum's step, and by up to 1.9 eV, or 30% of an ionisation energy. A doped film often has several nearly tied forms, and which is lowest can change the vacuum's step by 1 eV, or as much as its whole size."], "members": [{"member": "HfO2", "note": "Its record lists doubts. With the dopants in the middle, the bonds of a face's layer change by 0.49 Å, though the film passes our mark, so the values that count from it include that rearrangement. Its top is the polarisation's negative face.", "r²SCAN+rVV10": 0.94, "r²SCAN": 0.94, "PBEsol": 0.91, "LDA": 0.93}, {"member": "ZrO2", "note": "Its record lists doubts. With the dopants in the middle, the bonds of a face's layer change by 0.49 Å, though the film passes our mark, so the values that count from it include that rearrangement. Its top is the polarisation's negative face.", "r²SCAN+rVV10": 0.82, "r²SCAN": 0.82, "PBEsol": 0.76, "LDA": 0.78}, {"member": "Hf0.5Zr0.5O2", "note": "Its record lists doubts. With the dopants in the middle, the bonds of a face's layer change by 0.48 Å, though the film passes our mark, so the values that count from it include that rearrangement. Its top is the polarisation's negative face.", "r²SCAN+rVV10": -0.05, "r²SCAN": -0.06, "PBEsol": -0.04, "LDA": -0.02}], "agreement": {"margin": 0.05, "all methods": {"on_each_member's_sign": {"agree": 2, "disagree": 0, "too_close_to_tell": 1}, "on_each_pair's_order": {"agree": 3, "disagree": 0}}, "r²SCAN against r²SCAN+rVV10": {"on_each_member's_sign": {"agree": 2, "disagree": 0, "too_close_to_tell": 1}, "on_each_pair's_order": {"agree": 3, "disagree": 0}, "mean_difference": -0.00333, "mean_absolute_difference_as_percent_of_the_mean_size": 0.6, "mean_absolute_difference_in_changes_between_members_as_percent_of_their_mean_size": 1.0}, "PBEsol against r²SCAN+rVV10": {"on_each_member's_sign": {"agree": 2, "disagree": 0, "too_close_to_tell": 1}, "on_each_pair's_order": {"agree": 3, "disagree": 0}, "mean_difference": -0.0267, "mean_absolute_difference_as_percent_of_the_mean_size": 5.5, "mean_absolute_difference_in_changes_between_members_as_percent_of_their_mean_size": 7.1}, "LDA against r²SCAN+rVV10": {"on_each_member's_sign": {"agree": 2, "disagree": 0, "too_close_to_tell": 1}, "on_each_pair's_order": {"agree": 3, "disagree": 0}, "mean_difference": -0.00667, "mean_absolute_difference_as_percent_of_the_mean_size": 4.4, "mean_absolute_difference_in_changes_between_members_as_percent_of_their_mean_size": 7.1}}}]}